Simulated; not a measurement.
{"formula": "C8H14NO7V", "space_group": "P-1", "property": "orbital make-up of the electronic states", "method": {"name": "r²SCAN+rVV10, with Löwdin's projections of the states", "program": "our DFT code", "known_error": "In our tests on 61 crystals, our DFT code and VASP agreed within 0.05 eV on a centre and 1 point on a share nine times in ten, but another choice of orbitals often changes a share by 10 to 60% of itself, and typically moves a centre by 0.1 eV, or by 0.3 for an early metal's d and 0.7 for a metal's p."}, "notes": ["Our DFT code projects the states on free atoms' orbitals, made orthogonal by Löwdin's method, and our own script averages over energy, so counts and shares are approximate.", "A shell's centre is the mean energy of the middle 80% of its filled states, over all its element's atoms, and its marks are the means around their 10% and 90% points. Its count includes its share of the bonds, so a formally empty shell has one too.", "What a shell has below the lowest energy that is counted, as in the 2s bands of N, O and F, is left out, so its count can be short.", "Energies are from the valence-band top, and states are counted down to −12 eV. A shell may have gaps between its marks, so its centre is a mean and needn't be a level. Weight in a distant band can pull a mark far out, and the centre too.", "The shares of the highest filled and the lowest empty state are means over any states that are degenerate with them. Those within 0.3 eV can differ, since a flatter band nearby can outweigh that state.", "The rest of the states lies in shells that aren't named, such as most elements' outer s, or in no orbital, as between the atoms. Most metals' empty p shells aren't projected on, so their neighbours' counts and shares take in part of that weight.", "The remaining notes are on the crystal's structure and ground state.", "In a crystal of molecules, the gap in r²SCAN+rVV10 was typically 35 to 45% narrower than by G₀W₀ in our tests."], "structure": {"cell": {"a": 7.443, "b": 9.104, "c": 9.796, "alpha": 65.41, "beta": 86.38, "gamma": 67.34}, "sites": [["N", "2i", 0.1354, 0.2448, 0.338], ["H", "2i", -0.0106, 0.7768, 0.4584], ["H", "2i", 0.0471, 0.6631, 0.8608], ["H", "2i", 0.0434, 0.4882, 0.1489], ["H", "2i", 0.072, 0.5601, 0.6055], ["H", "2i", 0.0689, 0.0411, 0.3354], ["H", "2i", 0.1566, 0.7142, 0.616], ["H", "2i", 0.1542, 0.8214, 0.0625], ["H", "2i", 0.2044, 0.3054, 0.1146], ["H", "2i", 0.2584, 0.4059, 0.3661], ["H", "2i", 0.2315, -0.0207, 0.4954], ["H", "2i", 0.3481, 0.1844, 0.506], ["H", "2i", 0.3182, 0.0144, 0.3149], ["H", "2i", 0.4243, 0.233, 0.321], ["H", "2i", 0.4654, 0.5572, 0.1387], ["V", "2i", 0.282, 0.175, 0.8441], ["C", "2i", 0.0337, 0.6976, 0.5791], ["C", "2i", 0.0797, 0.3519, 0.1718], ["C", "2i", 0.1928, 0.0555, 0.3736], ["C", "2i", 0.3046, 0.2688, 0.3862], ["C", "2i", 0.2901, 0.8385, 0.0255], ["C", "2i", 0.3105, 0.8501, 0.8653], ["C", "2i", 0.4448, 0.6851, 0.29], ["C", "2i", 0.4644, 0.6795, 0.1345], ["O", "2i", 0.056, 0.2912, 0.7837], ["O", "2i", 0.2927, 0.9923, 0.0238], ["O", "2i", 0.3081, 0.7365, 0.8309], ["O", "2i", 0.3285, 0.644, 0.3731], ["O", "2i", 0.3325, 0.9926, 0.7719], ["O", "2i", 0.3606, 0.3019, 0.9098], ["O", "2i", 0.4375, 0.2487, 0.6864]], "relaxed_in": "r²SCAN+rVV10", "starting_structure": "a measured one from the Crystallography Open Database"}, "values": {"filled_shells": {"N 2p": {"electrons_per_atom": 2.4, "centre_eV": -5.68, "lower_mark_eV": -7.2, "upper_mark_eV": -3.4}, "H 1s": {"electrons_per_atom": 0.6, "centre_eV": -4.94, "lower_mark_eV": -8.6, "upper_mark_eV": -3.2}, "V 3d": {"electrons_per_atom": 3.0, "centre_eV": -3.48, "lower_mark_eV": -6.8, "upper_mark_eV": -1.5}, "C 2p": {"electrons_per_atom": 2.6, "centre_eV": -5.1, "lower_mark_eV": -8.1, "upper_mark_eV": -2.7}, "O 2p": {"electrons_per_atom": 4.7, "centre_eV": -3.13, "lower_mark_eV": -7.0, "upper_mark_eV": -0.7}}, "shares_within_0.3_eV_of_the_valence_band_top_percent": {"O 2p": 74, "C 2p": 17, "V 3d": 4, "the rest": 5}, "shares_within_0.3_eV_of_the_conduction_band_bottom_percent": {"V 3d": 73, "O 2p": 20, "C 2p": 3, "the rest": 3}, "shares_of_the_highest_filled_state_percent": {"O 2p": 73, "C 2p": 19, "V 3d": 2, "the rest": 5}, "shares_of_the_lowest_empty_state_percent": {"V 3d": 75, "O 2p": 19, "C 2p": 3, "the rest": 3}}, "ground_state": {"method": "r²SCAN+rVV10", "program": "our DFT code", "energy_above_hull_meV_per_atom": 175, "magnetic_order": "none"}, "notes_on_the_results": {"notes": ["The remaining notes are on the crystal's structure and ground state.", "Its volume ends 5% smaller than in the measured structure from which it began. The calculation leaves out thermal and zero-point expansion."]}, "run_times": {"this_property": ["Our DFT code, r²SCAN+rVV10 single point with density of states (62 atoms, 48 k-points, 448-point k-mesh for the density of states): 2.8 min on 16 vCPUs (AMD EPYC)."]}}